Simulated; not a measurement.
{"formula": "Mn6Zn2CN", "space_group": "P4/mmm", "property": "relaxed structure and formation energy", "method": {"name": "r²SCAN", "program": "dft", "known_error": "On magnetic metals in our tests, it missed measured formation enthalpies by 0.08 eV per atom and volumes by 2% on average. Its competing phases and elements may have used any of our builds. Put on one zero, their energies agreed within 0.13 meV per atom in nine of ten, but about one magnetic run in fifty ended in another state."}, "notes": ["A learned potential took the relaxation's first steps, and DFT finished it. No distortion of lower symmetry was looked for, except any that an order of spins or orbitals brings, so the crystal may be unstable against one.", "The hull is built from a list of measured and predicted phases of these elements, in the same method. Most of those were relaxed by a learned potential and then loosely by DFT, which in a few left the potential's cell as it was.", "In our tests the cohesive energies of 22 transition metals missed by 0.4 eV per atom on average, and a compound carries its elements' errors in proportion.", "The states at the Fermi level are averaged over about 0.1 eV.", "A label such as Mn1 counts that element's sites, in the structure's order.", "Our list of phases has no other structure of this formula, so none was compared.", "The relaxed crystal is itself among the listed phases, one from the Materials Project.", "r²SCAN can give a metal moments that are too large, or that the real one lacks, and can choose the wrong order.", "r²SCAN's large moments on Mn made several metals' volumes over 5% too large in our tests."], "caution": "Some of these results are doubtful; see the notes after them.", "structure": {"cell": {"a": 3.991, "c": 7.864}, "sites": [["Mn", "2e", 0, 0.5, 0.5], ["Mn", "2f", 0, 0.5, 0], ["Mn", "2g", 0, 0, 0.2505], ["Zn", "2h", 0.5, 0.5, 0.2379], ["C", "1a", 0, 0, 0], ["N", "1b", 0, 0, 0.5]], "relaxed_in": "r²SCAN", "before_relaxation": {"source": "a calculated one from the Materials Project", "space_group": "P4/mmm", "cell": {"a": 3.88, "c": 7.604}, "sites": [["Mn", "2e", 0, 0.5, 0.5], ["Mn", "2f", 0, 0.5, 0], ["Mn", "2g", 0, 0, 0.2512], ["Zn", "2h", 0.5, 0.5, 0.2485], ["C", "1a", 0, 0, 0], ["N", "1b", 0, 0, 0.5]]}}, "values": {"formation_energy_eV_per_atom": -0.251, "energy_above_hull_meV_per_atom": 0, "cohesive_energy_eV_per_atom": 3.72, "band_gap_eV": 0.0, "states_at_fermi_level_per_eV_per_atom": 0.36, "unenhanced_sommerfeld_coefficient_mJ_per_K2_per_mol_of_atoms": 0.85, "density_g_per_cm3": 6.45, "volume_Å3_per_atom": 12.53, "magnetic_order": "ferrimagnetic", "kind_of_order_is_decided_in_this_method": false, "net_moment_μB_per_formula_unit": 5.83, "dimensions_of_bonding": 3, "is_polar": false, "nearest_neighbours_Å": {"Mn–N": 1.96, "Mn–C": 1.97, "Mn–Zn": 2.74}, "neighbours": {"Mn1": "2 N at 2.00 Å (180° apart), 8 Mn (4 at 2.80 and 4 at 2.82 Å) and 4 Zn at 2.87 Å", "Mn2": "2 C at 2.00 Å (180° apart), 4 Zn at 2.74 Å and 8 Mn (4 at 2.80 and 4 at 2.82 Å)", "Mn3": "1 N at 1.96 Å, 1 C at 1.97 Å (N–Mn–C 180°), 8 Mn at 2.80 Å and 4 Zn at 2.82 Å", "Zn": "12 Mn (4 at 2.74, 4 at 2.82 and 4 at 2.87 Å) [cuboctahedron]", "C": "6 Mn (2 at 1.97 and 4 at 2.00 Å) [CMn₆ octahedron]", "N": "6 Mn (2 at 1.96 and 4 at 2.00 Å) [NMn₆ octahedron]"}, "shortest_distances_of_other_pairs_Å": {"Zn–Zn": 3.74}, "lowest_mixture_of_other_formulas": [{"formula": "Mn12Zn4CN3", "space_group": "P4/mmm", "share_of_atoms": 0.667, "formation_energy_eV_per_atom": -0.308, "structure_is_from": "the Materials Project"}, {"formula": "Mn3ZnC", "space_group": "Pm-3m", "share_of_atoms": 0.333, "formation_energy_eV_per_atom": -0.117, "structure_is_from": "the Materials Project"}], "energy_above_that_mixture_meV_per_atom": -7}, "notes_on_the_results": {"notes": ["The formation energy is relative to antiferromagnetic δ-Mn (lower in r²SCAN than its usual form), hcp Zn, graphite and N₂ molecules.", "The magnetic order is undecided, since the lowest states are too close to rank with confidence."]}, "run_times": {"relaxation_and_ground_state": ["The learned potential PET-OMat, first guess at the structure, which DFT may not use (10 atoms): 9 s on 4 vCPUs (Intel Xeon).", "r²SCAN single point, 19 runs (10 atoms, spin-polarised): from 8 s (100 k-points) to 30 s (294 k-points, light settings) on 4 vCPUs (AMD EPYC), summing to 5.5 min.", "r²SCAN single point, 15 runs (spin-polarised): from 6 s (20 atoms, 150 k-points, light settings) to 24 s (10 atoms, 784 k-points) on 16 vCPUs, summing to 3.3 min.", "r²SCAN relaxation, 5 runs (spin-polarised, 6 steps): from 14 s (10 atoms, 294 k-points) to 23 s (20 atoms, 196 k-points) on 16 vCPUs (AMD EPYC), summing to 83 s.", "r²SCAN single point with band energies (10 atoms, 784 k-points, bands at 178 k-points, spin-polarised): 15 s on 16 vCPUs (AMD EPYC).", "Together these used 1.7 vCPU-hours."]}}